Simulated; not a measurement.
{"formula": "Y2TeO6", "space_group": "P2_12_12_1", "property": "spin–orbit splittings at the band edges", "method": {"name": "r²SCAN with spin–orbit coupling", "program": "dft", "known_error": "In our tests on 11 semiconductors with no atom heavier than tellurium, r²SCAN's split-off energies were typically 5% under the measured ones (in Carrier and Wei, arXiv:cond-mat/0403409), while its gaps are usually too narrow, and its spin splittings have had only one test against measurement (Sakano et al., arXiv:1205.3005)."}, "notes": ["The bands, and so the gap, were made self-consistent with spin–orbit coupling, with no atom moved.", "Coordinates of k are in the reciprocal axes of the conventional cell.", "The remaining notes are on the crystal's structure and ground state.", "The gap in r²SCAN is typically 20 to 30% too narrow, by our tests."], "caution": "The crystal's structure or ground state is in some doubt; see the notes after the results.", "values": {"r²SCAN_gap_without_the_coupling_eV": 4.12, "r²SCAN_gap_with_the_coupling_eV": 4.13, "valence_top_at": "near k = (0, 0, 0.42)", "conduction_bottom_at": "Γ", "valence_spin_splitting_meV": 2, "conduction_spin_splitting_meV": 0, "conduction_spin_splitting_coefficient_α_eV_Å": "under 0.05"}, "structure": {"cell": {"a": 5.264, "b": 9.074, "c": 9.944}, "sites": [["Y", "4a", 0.02, 0.1037, 0.4619], ["Y", "4a", 0.0381, 0.2173, 0.8649], ["Te", "4a", 0.0386, 0.4949, 0.352], ["O", "4a", 0.0858, 0.8452, 0.0289], ["O", "4a", 0.1676, 0.9482, 0.2985], ["O", "4a", 0.1824, 0.6402, 0.8214], ["O", "4a", 0.1874, 0.6402, 0.2386], ["O", "4a", 0.2321, 0.1139, 0.0701], ["O", "4a", 0.2428, 0.5853, 0.4944]], "relaxed_in": "r²SCAN", "starting_structure": "a measured one from the Crystallography Open Database"}, "ground_state": {"method": "r²SCAN", "program": "dft", "energy_above_hull_meV_per_atom": 0, "magnetic_order": "none"}, "notes_on_the_results": {"notes": ["Without the coupling, neither edge is a threefold level that lies clear of the other bands, so no split-off energy is given.", "Spins at the valence edge: the band's two branches lie 2.0 meV apart. The edge lies 0.053 Å⁻¹ from the zone-boundary point k = (0, 0, 0.5), where time reversal makes them meet, and 2.0 meV higher than the band there. At that point the level is fourfold, or nearly, so no one linear coefficient describes it. In the directions that were tried, a step of 0.004 Å⁻¹ parts the two levels nearest the gap as an α of up to 0.07 eV Å would, which doesn't count.", "Spins at the conduction edge: the band's two branches lie within 1 meV of each other. Near Γ they have no splitting that is linear in k, or one with a coefficient under 0.05 eV Å. The fit gives about 0.005, which is too small to be resolved here.", "The remaining notes are on the crystal's structure and ground state.", "Learned potentials relaxed some other structures of this formula and put them higher, and DFT didn't calculate them, so one may still be lower."]}, "run_times": {"this_property": ["r²SCAN+SOC single point with band energies (36 atoms, 24 k-points, with a search for the band edges over many further k-points): 3.2 min on 16 vCPUs (AMD EPYC)."]}}